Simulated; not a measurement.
{"formula": "Zn2V2O7", "space_group": "C2/c", "property": "point defect", "of": {"defect": "interstitial Zn"}, "method": {"name": "r²SCAN supercell at one k-point, searched from several starting structures in PBEsol, relaxed in VASP, given its energies by single points in our DFT code, corrected for its size, and set against HSE06's band edges", "program": "VASP 6.6.1 for the supercells' structures, with our DFT code for their energies, our DFT code for the band edges and the permittivity, and pydefect 0.10.1 for the correction", "known_error": "This sort of defect wasn't checked systematically, but donors' levels deeper than 0.1 eV were 0.4 eV from measured ones on average, and anion vacancies' 0.6 eV; formation energies were 0.5 eV off for Schottky and Frenkel pairs, nearly all in halides, and a like calculation of neutral oxygen vacancies was 0.8 eV off. All those tests but the oxygen vacancies' had VASP's energies for the supercells, and not our DFT code's. The cells weren't relaxed again in our DFT code, which would usually change the energies only slightly. A capture's relaxation and emission peak are more sensitive to that."}, "notes": ["Charges from +2 to 0 were calculated, in a supercell of 88 atoms whose images lie 10.1 Å apart. There, at one mean-value k-point, away from Γ, VASP relaxed seven defect structures with PBEsol, and then, with r²SCAN, the best at each charge that the defect held. A relaxation stops, often at its first step in the second functional, once it is predicted to gain under 4 meV more in the first or 8 meV in the second, and that gain is counted. One that runs out of steps may have up to 50 meV left. The size correction (after Kumagai and Oba) uses a static permittivity of 8.7 to 10.6 by axis.", "Only its likeliest places were calculated, so a lower one may have been missed. Only the nearest neighbours are listed, so longer bonds may be left out. In such a compound of V, HSE06's gap may be too wide as well as too narrow, and the levels' depths err with it. The edges' error also passes into the formation energies of charged states, and of those with a shallow or localised carrier.", "The remaining notes are on the crystal's structure and ground state.", "In our tests on thirteen oxides of pentavalent V, the gap in r²SCAN was from 13% narrower than the measured one to 30% wider, and more often wider."], "caution": "Some of these results are doubtful; see the notes after them.", "structure": {"cell": {"a": 7.47, "b": 8.262, "c": 10.1, "beta": 111.62}, "sites": [["Zn", "8f", 0.1773, 0.0744, 0.4791], ["V", "8f", 0.2436, 0.255, 0.7936], ["O", "4e", 0, 0.6879, 0.25], ["O", "8f", 0.1108, 0.096, 0.105], ["O", "8f", 0.2156, 0.2703, 0.3618], ["O", "8f", 0.2169, 0.4163, 0.1143]], "relaxed_in": "r²SCAN", "starting_structure": "a calculated one from the Materials Project"}, "values": {"host_band_gap_eV": 4.04, "stable_charges": [2, 1, 0], "further_charges_may_be_stable": true, "transition_levels": [{"charges": "+2/+1", "above_valence_band_eV": 2.8, "below_conduction_band_eV": 1.24, "kind": "electron localised at the defect"}, {"charges": "+1/0", "above_valence_band_eV": null, "below_conduction_band_eV": null}], "formation_energy_with_fermi_level_at_valence_band_top_eV": {"+2": -4.35, "+1": -1.55, "0": null}, "formation_energy_with_fermi_level_in_mid_gap_eV": -0.31, "growth_for_these_energies": {"favours_the_defect": "most", "chemical_potentials_from_elements_at_0_K_eV": {"Zn": -1.01}, "in_equilibrium_with": ["solid Zn₃V₂O₈ from the Materials Project", "solid V₅O₉"]}, "opposite_growth": {"chemical_potentials_from_elements_at_0_K_eV": {"Zn": -2.62}, "in_equilibrium_with": ["O₂ gas at 1000 K and 1 bar", "solid ZnV₂O₆ from the Materials Project"], "adds_to_formation_energy_eV": 1.61}, "unpaired_electrons": {"+2": 0, "+1": 1}, "capture_of_a_carrier": {"charge_before": 1, "captures": "hole", "zero_phonon_line_eV": 2.8, "relaxation_energy_eV": 0.67, "mean_phonon_energy_meV": 91, "huang_rhys_factor": 7.3, "classical_barrier_to_nonradiative_capture_eV": 1.71, "emission_peak_if_radiative_eV": 2.13, "emission_width_at_300_K_eV": 0.6}}, "ground_state": {"method": "r²SCAN", "program": "our DFT code", "energy_above_hull_meV_per_atom": 0, "magnetic_order": "none"}, "notes_on_the_results": {"notes": ["Aligned by the mean electrostatic potential, HSE06's valence-band top lies 0.78 eV below r²SCAN's, and its conduction-band bottom 0.50 eV above r²SCAN's, whose gap is 2.76 eV with the supercell's settings. Unless it is said below, a deep level stays put while those edges move, so its depth changes by that edge's shift.", "The formation energies and levels are from single points in our DFT code with r²SCAN, at the same k-point, on the structures that VASP relaxed: the perfect cell's and the defect's at charges of +2, +1 and 0, and also as the trapped electron distorts it. The elements' energies are our DFT code's too, as the chemical potentials are. The structures, the spins, the orbitals that decide which states count, the band masses and the relaxation that follows a capture are VASP's. So are r²SCAN's own gap and band edges above, and the energy by which the perfect crystal traps a carrier, which therefore compares only roughly with the energies here.", "At the level (+2/+1) the electron is localised on a single V (one with 4 O neighbours). Its energy is taken from the orbital that it fills, in the distorted cell with that orbital empty, since r²SCAN would spread it out, and moves with the conduction-band bottom from r²SCAN to HSE06. The level (+1/0) isn't given: a further electron may well be held like the one before it, but this method can't show how deeply. It isn't known whether the defect can turn negative.", "At a charge of +2, it has 4 O at 1.91 to 2.02 Å. At a charge of +1 the defect has the localised electron. 70% of its orbital is on one V, with 7% on another V nearby. The first V's 4 bonds to O, of 1.70 to 1.75 Å, lengthen by 0.05 Å.", "From its element at 0 K, whatever else that would form, it costs 1.01 eV less.", "At a charge of +1 the defect can capture a hole from the valence-band top, which frees 2.80 eV. The atoms then move, by 1.5 amu^½ Å in mass-weighted distance, and give 0.67 eV to phonons, so the emission peaks at 2.13 eV. Of that relaxation, 0.25 eV is the correction for the cell's size, mostly for the ions' polarisation beyond it. The motion and its forces are only those within the cell. By the forces that set off that motion, the phonons' mean energy is 91 meV, and so the Huang–Rhys factor is 7.3. That makes the band 0.58 eV wide at half its height in the cold, and 0.60 eV at 300 K. The two states' parabolas cross 1.7 eV up, which is the classical barrier to capture without light. Any error in HSE06's gap passes into these energies. Stiff modes rule the phonons' mean energy, so the Huang–Rhys factor is a lower bound. In our tests in GaN, this method's emission peaks were 0.15 to 0.9 eV too low.", "These further numbers aren't settled. A state at a charge of 0 isn't counted, since this method can't put a further, loosely held electron on the same footing as the trapped first one. If it is counted, then by r²SCAN's own states, at +2, +1 and 0, without the trapped one, (+1/0) lies 0.02 eV below the conduction-band bottom. A carrier in a wide orbital is counted from its band edge there, and moves with it from r²SCAN to HSE06. The energy of so spread an electron depends on the cell. At its one k-point, the perfect crystal's lowest empty level lies 0.00 eV above the conduction-band bottom.", "By this method an electron also traps itself in the perfect crystal, by 0.33 eV, so no more than the rest of its depth binds it to the defect.", "These numbers aren't settled, and are only for information. With the Fermi level at the valence-band top, the formation energy came out at 2.24 eV or less at a charge of 0. A bound isn't a run's energy, but that of the next charge with a weakly bound carrier added.", "O₂ is taken as no richer than at 1000 K and 1 bar, and all else is at 0 K. With the Fermi level less than 2.17 eV above the valence-band top its energy is below zero, so it would form until it had pushed the Fermi level back."]}, "run_times": {"this_property": ["Our DFT code, r²SCAN single point, 6 runs: from 11 s (22 atoms, 30 k-points) to 2.4 min (89 atoms, 1 k-point, spin-polarised, charged cell) on 4 vCPUs, summing to 7.2 min.", "Our DFT code, HSE06 single point with band energies (22 atoms, 30 k-points, bands at 2 k-points): 1.9 min on 16 vCPUs (AMD EPYC).", "Our DFT code, r²SCAN single point with band energies, 2 runs (22 atoms, 75 k-points): 13 s (bands at 4 k-points) and 36 s (bands at 14 k-points) on 4 vCPUs.", "Our DFT code, r²SCAN DFPT Γ-point phonons, permittivity and Born charges with their ground state (22 atoms, 48 k-points, further k-points of its own for the field's response): 45 s on 16 vCPUs (AMD EPYC).", "pydefect, finite-size charge corrections, 15 runs: 2 to 4 s each on 4 vCPUs, summing to 43 s.", "Its runs, timed or not, include those on the perfect crystal, and any on an element, but not those behind its hull of competing phases."]}}